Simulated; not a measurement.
{"formula": "B18H16S2", "space_group": "P2_1/c", "property": "orbital make-up of the electronic states", "method": {"name": "r²SCAN+rVV10, with Löwdin's projections of the states", "program": "our DFT code", "known_error": "In our tests on 61 crystals, our DFT code and VASP agreed within 0.05 eV on a centre and 1 point on a share nine times in ten, but another choice of orbitals often changes a share by 10 to 60% of itself, and typically moves a centre by 0.1 eV, or by 0.3 for an early metal's d and 0.7 for a metal's p."}, "notes": ["Our DFT code projects the states on free atoms' orbitals, made orthogonal by Löwdin's method, and our own script averages over energy, so counts and shares are approximate.", "A shell's centre is the mean energy of the middle 80% of its filled states, over all its element's atoms, and its marks are the means around their 10% and 90% points. Its count includes its share of the bonds, so a formally empty shell has one too.", "Energies are from the valence-band top, and states are counted down to −12 eV, or −17 for B 2p and S 3p. A shell may have gaps between its marks, so its centre is a mean and needn't be a level. Weight in a distant band can pull a mark far out, and the centre too.", "The shares of the highest filled and the lowest empty state are means over any states that are degenerate with them. Those within 0.3 eV can differ, since a flatter band nearby can outweigh that state.", "The rest of the states lies in shells that aren't named, such as most elements' outer s, or in no orbital, as between the atoms.", "The remaining notes are on the crystal's structure and ground state.", "In a crystal of molecules, the gap in r²SCAN+rVV10 was typically 35 to 45% narrower than by G₀W₀ in our tests."], "values": {"filled_shells": {"B 2p": {"electrons_per_atom": 2.4, "centre_eV": -2.88, "lower_mark_eV": -9.5, "upper_mark_eV": -0.3}, "H 1s": {"electrons_per_atom": 0.9, "centre_eV": -2.62, "lower_mark_eV": -5.8, "upper_mark_eV": -0.6}, "S 3p": {"electrons_per_atom": 3.8, "centre_eV": -3.86, "lower_mark_eV": -8.1, "upper_mark_eV": -1.0}}, "shares_within_0.3_eV_of_the_valence_band_top_percent": {"B 2p": 82, "H 1s": 12, "S 3p": 4, "the rest": 2}, "shares_within_0.3_eV_of_the_conduction_band_bottom_percent": {"B 2p": 72, "S 3p": 21, "H 1s": 3, "the rest": 4}, "shares_of_the_highest_filled_state_percent": {"B 2p": 84, "H 1s": 10, "S 3p": 4, "the rest": 2}, "shares_of_the_lowest_empty_state_percent": {"B 2p": 74, "S 3p": 20, "H 1s": 3, "the rest": 3}}, "structure": {"cell": {"a": 6.294, "b": 9.626, "c": 13.175, "beta": 113.15}, "sites": [["B", "4e", 0.0517, 0.241, 0.4661], ["B", "4e", 0.0666, 0.5755, 0.5259], ["B", "4e", 0.0701, 0.6491, 0.6505], ["B", "4e", 0.1739, 0.6714, 0.1518], ["B", "4e", 0.2203, 0.6586, 0.0274], ["B", "4e", 0.3388, 0.6606, 0.5198], ["B", "4e", 0.3364, 0.5822, 0.6409], ["B", "4e", 0.3396, 0.7015, 0.7371], ["B", "4e", 0.4402, 0.7381, 0.1423], ["H", "4e", 0.0577, 0.0993, 0.8126], ["H", "4e", 0.1341, 0.5671, 0.1895], ["H", "4e", 0.2441, 0.2004, 0.4997], ["H", "4e", 0.2447, 0.5527, 0.9878], ["H", "4e", 0.3709, 0.1902, 0.3283], ["H", "4e", 0.436, 0.0247, 0.1697], ["H", "4e", 0.4567, 0.6222, 0.4744], ["H", "4e", 0.4309, 0.6964, 0.8344], ["S", "4e", 0.0382, 0.7873, 0.9146]], "relaxed_in": "r²SCAN+rVV10", "starting_structure": "a measured one from the Crystallography Open Database"}, "ground_state": {"method": "r²SCAN+rVV10", "program": "our DFT code", "energy_above_hull_meV_per_atom": 75, "magnetic_order": "none"}, "notes_on_the_results": {"notes": ["The remaining notes are on the crystal's structure and ground state.", "Its volume ends 6% smaller than in the measured structure from which it began. The calculation leaves out thermal and zero-point expansion."]}, "run_times": {"this_property": ["Our DFT code, r²SCAN+rVV10 single point with density of states (72 atoms, 36 k-points, 270-point k-mesh for the density of states): 1.9 min on 16 vCPUs (AMD EPYC)."]}}